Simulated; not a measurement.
{"formula": "Er2Au", "space_group": "Pnma", "property": "plasma frequency and Fermi velocity", "method": {"name": "r²SCAN", "program": "Our DFT code and BoltzTraP2 26.3.1", "known_error": "In our tests on 28 metals, its plasma frequencies missed the measured ones by 13% in the median and were mostly too high, most of all in the magnets Fe and FeSn, at 1.7 and 2.6 times the measured."}, "notes": ["BoltzTraP2 interpolated the bands from 822 irreducible k-points. The sums over the Fermi surface are at 300 K, without spin–orbit coupling. The plasma frequency is Drude's, unscreened. All electrons are taken to have one mean free path λ, which isn't calculated. Correlations that make electrons heavier are left out.", "The remaining notes are on the crystal's structure and ground state.", "Er is calculated as trivalent, with its 4f electrons held in the core, so their moment and levels are left out. Its PAW file is pslibrary's, regenerated with an added f projector that was set by agreement with VASP.", "The ground state's values with spin–orbit coupling are our DFT code's without it, plus the changes that VASP finds in r²SCAN, since our DFT code can't add it with our PAW files that hold 4f electrons in the core."], "values": {"plasma_frequency_eV": 2.48, "rms_fermi_velocity_1e5_m_per_s": 2.71, "resistivity_times_mean_free_path_1e-16_ohm_m2": 24.2, "lowest_plasma_frequency_eV": 2.24, "highest_plasma_frequency_eV": 2.67, "resistivity_times_mean_free_path_along_best_axis_1e-16_ohm_m2": 22.2, "resistivity_times_mean_free_path_along_worst_axis_1e-16_ohm_m2": 29.0}, "structure": {"cell": {"a": 7.007, "b": 4.893, "c": 8.777}, "sites": [["Er", "4c", 0.012, 0.25, 0.1752], ["Er", "4c", 0.1478, 0.25, 0.582], ["Au", "4c", 0.2429, 0.25, 0.9031]], "relaxed_in": "r²SCAN", "starting_structure": "a calculated one from the Materials Project"}, "ground_state": {"method": "r²SCAN", "program": "our DFT code", "energy_above_hull_meV_per_atom": 0, "magnetic_order_without_4f_moments": "none"}, "notes_on_the_results": {"notes": ["The plasma frequency is 2.67 eV along b, 2.51 along a and 2.24 along c, with a root mean square of 2.48. On their own k-mesh, these sums have 0.80 states per eV and atom at the Fermi level.", "The resistivity times λ is 22.2 × 10⁻¹⁶ Ω m² along b, 22.4 along a and 29.0 along c, with a harmonic mean of 24.2."]}, "run_times": {"this_property": ["Our DFT code, r²SCAN single point with band energies, 7 runs (12 atoms, 144 k-points): from 13 s (bands at 54 k-points) to 68 s (bands at 320 k-points) on 16 vCPUs (AMD EPYC), summing to 3.5 min.", "BoltzTraP2, band interpolation and Boltzmann transport, 4 runs (12 atoms, 8 bands): from 3 s (54 irreducible k-points) to 7 s (822 irreducible k-points) on 4 vCPUs (Intel Xeon), summing to 17 s.", "Together these used 57 vCPU-minutes."]}}